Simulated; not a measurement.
{"formula": "Y6P3SeS2", "space_group": "C2/m", "property": "Bader charges", "method": {"name": "r²SCAN, with Bader's analysis of the density", "program": "our DFT code", "known_error": "In our tests on over 100 crystals, our DFT code's and VASP's mean charges of an element differed by 0.01 e in the median, and by about 0.3 e at most, in perchlorates, where our DFT code's match a calculation with all the electrons."}, "notes": ["A Bader charge is not an oxidation state: in a salt it's usually smaller, and in an alloy it also counts how the atoms share the space.", "Our own script averages the atoms' charges, and gives any maximum of the density on a bond between two like atoms of a non-metal or metalloid to those atoms.", "Electrons between the atoms, as in an electride, count as an atom's unless the density has a maximum there."], "values": {"mean_charges_e": {"Y": 1.8, "P": -2.04, "Se": -1.52, "S": -1.59}, "mean_basin_volumes_Å3": {"Y": 15.3, "P": 30.1, "Se": 31.1, "S": 28.7}}, "structure": {"cell": {"a": 17.441, "b": 3.985, "c": 8.006, "beta": 103.58}, "sites": [["Y", "4i", 0.1648, 0, 0.0884], ["Y", "4i", 0.1716, 0, 0.5791], ["Y", "4i", 0.4983, 0, 0.763], ["P", "2a", 0, 0, 0], ["P", "4i", 0.3341, 0, 0.6675], ["Se", "2c", 0, 0, 0.5], ["S", "4i", 0.3328, 0, 0.1664]], "relaxed_in": "r²SCAN", "starting_structure": "a calculated one from the Alexandria database"}, "ground_state": {"method": "r²SCAN", "program": "our DFT code", "energy_above_hull_meV_per_atom": 4, "magnetic_order": "none"}, "run_times": {"this_property": ["Our DFT code, r²SCAN single point with Bader charges (12 atoms, 405 k-points): 15 s on 16 vCPUs (AMD EPYC)."]}}